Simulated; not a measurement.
{"formula": "Rb4Pa3NpO12", "space_group": "Im-3m", "property": "effective masses", "method": {"name": "r²SCAN without spin–orbit coupling or phonons, as the bare bands' conductivity masses, averaged over each edge's carriers at 300 K", "program": "The DFT code and BoltzTraP2 26.3.1"}, "notes": ["The distance to the next band is the least at one k-point, among the states within 0.1 eV of the edge.", "The masses are averaged over magnetic domains.", "The moments are held in their order, which a real crystal may have lost at 300 K. Another order, even of nearly the same energy, can halve or double a heavy mass.", "Values are capped at 50 mₑ. A heavier mass is only rough, and the interpolation's noise can make it far too light.", "The calculated cell is nearly 8 copies of a smaller one. That folds the bands, so the next band can be the same one, brought from another wavevector.", "In reality an actinide's 5f bands are much changed by spin–orbit coupling and by correlation, which are left out, so the figures for any edge that is made of them are only a rough guide.", "The remaining notes are on the crystal's structure and ground state.", "Few compounds of Pa have been made, so a missing competing phase is likelier than usual.", "A partly filled 5f shell has several states in r²SCAN, and a calculation can end in one that is up to 0.1 eV per atom above the lowest, with another gap and another ranking of the magnetic orders.", "The ground state's moments on neptunium are the spins alone, without the orbital moments that spin–orbit coupling brings. The real moments on neptunium, and their order, may be quite different, or they may vanish.", "r²SCAN puts the filled 5f levels of neptunium too high and the empty ones too low, so the real gap may be much wider than r²SCAN's, as it was by 1.5 to 2 eV in our tests of three dioxides.", "With spin–orbit coupling a gap in r²SCAN is usually too narrow, so it needn't be nearer the real one than the gap without.", "r²SCAN can choose the wrong magnetic order, or give one to a crystal that really has none."], "caution": "Some of these results are doubtful; see the notes after them.", "values": {"electron_mass_mₑ": "over 50", "electron_density_of_states_mass_mₑ": 22, "effective_density_of_conduction_states_at_300_K_per_cm3": 2.7e+21, "distance_to_the_next_conduction_band_of_its_spin_eV": 0.18, "hole_mass_mₑ": "over 50", "hole_density_of_states_mass_mₑ": 20, "effective_density_of_valence_states_at_300_K_per_cm3": 2.3e+21, "distance_to_the_next_valence_band_of_its_spin_eV": 0.43}, "structure": {"cell": {"a": 8.735}, "sites": [["Rb", "8c", 0.25, 0.25, 0.25], ["Pa", "6b", 0, 0.5, 0.5], ["Np", "2a", 0, 0, 0], ["O", "12d", 0.25, 0, 0.5], ["O", "12e", 0.2481, 0, 0]], "relaxed_in": "r²SCAN", "starting_structure": "a calculated one from the Alexandria database"}, "ground_state": {"method": "r²SCAN", "program": "dft", "energy_above_hull_meV_per_atom": 13, "magnetic_order": "antiferromagnetic"}, "notes_on_the_results": {"notes": ["Electrons: 1500 mₑ in all directions. Their density-of-states mass, with all bands and valleys, is 22.5 mₑ. At the edge's own wavevector, the next band of its spin lies 0.19 eV higher. Among the states within 0.1 eV of the edge, that vertical distance falls to about 0.18 eV.", "Holes: 440 mₑ in all directions. Their density-of-states mass, with all bands and valleys, is 20.4 mₑ. At the edge's own wavevector, the next band of its spin lies 0.45 eV lower. Among the states within 0.1 eV of the edge, that vertical distance falls to about 0.43 eV.", "The gap of these bands, 1.21 eV, is well under HSE06's, 3.31, so their edges may be other states than the real ones, or have other shapes.", "The remaining notes are on the crystal's structure and ground state.", "In its magnetic order, a distortion strains the crystal by up to 0.2% and shifts atoms by up to 0.08 Å, which is averaged out in the structure that is given.", "The ground state's band edges weren't searched for again with spin–orbit coupling, so its gap with that may be too wide."], "on_the_method": {"known_error": "We have no test on magnets or on bands as narrow as its electrons' and holes', whose masses depend strongly on the functional, and whose real carriers often hop as small polarons."}}, "run_times": {"this_property": ["r²SCAN single point with band energies, 7 runs (40 atoms, 75 k-points, spin-polarised): from 49 s (bands at 2 k-points) to 11 min (bands at 160 k-points) on 16 vCPUs, summing to 46 min.", "BoltzTraP2, band interpolation and Boltzmann transport (40 atoms, 12 bands, 24 irreducible k-points): 3 s on 4 vCPUs (Intel Xeon).", "Together these used 12 vCPU-hours."]}}